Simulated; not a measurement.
{"formula": "CaMnTi2N4", "space_group": "Cmcm", "property": "Bader charges", "method": {"name": "r²SCAN, with Bader's analysis of the density", "program": "our DFT code", "known_error": "In our tests on over 100 crystals, our DFT code's and VASP's mean charges of an element differed by 0.01 e in the median, and by about 0.3 e at most, in perchlorates, where our DFT code's match a calculation with all the electrons."}, "notes": ["Sites are numbered by element in the order of the structure's list, and are given only where an element's atoms differ by 0.05 e or more.", "A Bader charge is not an oxidation state: in a salt it's usually smaller, and in an alloy it also counts how the atoms share the space.", "Our own script averages the atoms' charges, and gives any maximum of the density on a bond between two like atoms of a non-metal or metalloid to those atoms.", "Electrons between the atoms, as in an electride, count as an atom's unless the density has a maximum there.", "The remaining notes are on the crystal's structure and ground state.", "r²SCAN can give a metal moments that are too large, or that the real one lacks, and can choose the wrong order."], "caution": "The crystal's structure or ground state is in some doubt; see the notes after the results.", "structure": {"cell": {"a": 3.073, "b": 10.545, "c": 10.841}, "sites": [["Ca", "4c", 0, 0.1043, 0.25], ["Mn", "4c", 0, 0.8363, 0.25], ["Ti", "8f", 0, 0.3681, 0.0393], ["N", "4a", 0, 0, 0], ["N", "4c", 0, 0.4331, 0.25], ["N", "8f", 0, 0.263, 0.6067]], "relaxed_in": "r²SCAN", "starting_structure": "a calculated one from the Alexandria database"}, "values": {"mean_charges_e": {"Ca": 1.46, "Mn": 1.23, "Ti": 1.95, "N": -1.65}, "charges_of_unlike_sites_e": {"N1": -1.72, "N2": -1.59, "N3": -1.64}, "mean_basin_volumes_Å3": {"Ca": 11.3, "Mn": 8.6, "Ti": 8.0, "N": 13.0}}, "ground_state": {"method": "r²SCAN", "program": "our DFT code", "energy_above_hull_meV_per_atom": 107, "magnetic_order": "antiferromagnetic"}, "notes_on_the_results": {"notes": ["The remaining notes are on the crystal's structure and ground state.", "Without a U, r²SCAN may turn an insulating nitride with moments into a metal: in our tests HSE06 opened a gap of over 0.3 eV in 12 of 40 such metals."]}, "run_times": {"this_property": ["Our DFT code, r²SCAN single point with Bader charges (32 atoms, 280 k-points, spin-polarised): 2.6 min on 16 vCPUs (AMD EPYC)."]}}